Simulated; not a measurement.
{"formula": "Rb2CuCl3F", "space_group": "Amm2", "property": "relaxed structure and formation energy", "method": {"name": "r²SCAN+U+rVV10 (U = 3 eV on Cu)", "program": "dft", "known_error": "On oxides, oxysalts and halides of mono- and divalent Cu in our tests, each left out of the fit of its elements' energies, it missed measured formation enthalpies by 0.02 eV per atom on average. Its competing phases and elements may have used any of our builds. Put on one zero, their energies agreed within 0.13 meV per atom in nine of ten, but about one magnetic run in fifty ended in another state."}, "notes": ["A learned potential took the relaxation's first steps, and DFT finished it. No distortion of lower symmetry was looked for, except any that an order of spins or orbitals brings, so the crystal may be unstable against one.", "The hull is built from a list of measured and predicted phases of these elements, in the same method. Most of those were relaxed by a learned potential and then loosely by DFT, which in a few left the potential's cell as it was.", "The energies of the metals with a U, and of O₂, F₂ and Cl₂, each have a shift that is fitted to measured formation enthalpies.", "A label such as Cl1 counts that element's sites, in the structure's order.", "The formation energy is relative to bcc Rb, Cu's fitted energy, Cl₂'s fitted energy and F₂'s fitted energy.", "Our list of phases has no other structure of this formula, so none was compared.", "Its gap is called direct or indirect in the zone of the magnetic cell, which is twice as large as the crystal's primitive cell and folds its bands.", "In our tests on five chlorides and bromides, the gap in r²SCAN with a U was up to 1.5 eV too narrow. We have tested no fluoride, whose gap may be several eV too narrow.", "r²SCAN+U+rVV10 can choose the wrong magnetic order, or give one to a crystal that really has none."], "caution": "Some of these results are doubtful; see the notes after them.", "structure": {"cell": {"a": 4.001, "b": 9.127, "c": 10.519}, "sites": [["Rb", "4d", 0, 0.2165, 0], ["Cu", "2b", 0.5, 0, 0.2536], ["Cl", "2b", 0.5, 0, 0.4665], ["Cl", "4e", 0.5, 0.2484, 0.248], ["F", "2b", 0.5, 0, 0.0718]], "relaxed_in": "r²SCAN+U+rVV10 (U = 3 eV on Cu)", "before_relaxation": {"source": "a calculated one, made by putting other elements into a structure from the Materials Project or the Crystallography Open Database and relaxing it with the learned potential PET-OMat", "space_group": "Amm2", "cell": {"a": 4.175, "b": 9.503, "c": 10.609}, "sites": [["Rb", "4d", 0, 0.2207, 0], ["Cu", "2b", 0.5, 0, 0.2524], ["Cl", "2b", 0.5, 0, 0.4645], ["Cl", "4e", 0.5, 0.2399, 0.2476], ["F", "2b", 0.5, 0, 0.0687]]}}, "values": {"formation_energy_eV_per_atom": -1.827, "energy_above_hull_meV_per_atom": 52, "band_gap_eV": 1.85, "gap_is_direct": false, "least_direct_gap_eV": 1.94, "density_g_per_cm3": 3.11, "volume_Å3_per_atom": 27.44, "magnetic_order": "antiferromagnetic", "kind_of_order_is_decided_in_this_method": true, "net_moment_μB_per_formula_unit": 0.0, "dimensions_of_bonding": 3, "is_polar": true, "nearest_neighbours_Å": {"Cu–F": 1.91, "Cu–Cl": 2.24, "Rb–F": 2.91}, "neighbours": {"Rb": "2 F at 2.91 Å (87° apart) and 6 Cl (2 at 3.29, 2 at 3.30 and 2 at 3.34 Å) [distorted RbF₂Cl₆ cube]", "Cu": "1 F at 1.91 Å and 3 Cl (1 at 2.24 and 2 at 2.27 Å) [CuFCl₃ square]", "Cl1": "1 Cu at 2.24 Å and 4 Rb at 3.29 Å", "Cl2": "1 Cu at 2.27 Å and 4 Rb (2 at 3.30 and 2 at 3.34 Å)", "F": "1 Cu at 1.91 Å and 4 Rb at 2.91 Å"}, "shortest_distances_of_other_pairs_Å": {"Rb–Cu": 3.88, "Rb–Rb": 3.95}, "lowest_mixture_of_other_formulas": [{"formula": "Rb2CuCl4", "space_group": "Cmce", "share_of_atoms": 0.667, "formation_energy_eV_per_atom": -1.635, "structure_is_from": "the Materials Project"}, {"formula": "RbCuF3", "space_group": "I4/mcm", "share_of_atoms": 0.238, "formation_energy_eV_per_atom": -2.426, "structure_is_from": "the Materials Project"}, {"formula": "RbCl", "space_group": "Pm-3m", "share_of_atoms": 0.095, "formation_energy_eV_per_atom": -2.226, "structure_is_from": "the Materials Project"}], "energy_above_that_mixture_meV_per_atom": 52}, "notes_on_the_results": {"notes": ["The RbCl in the mixture lies 5 meV per atom below its usual form, which is in space group Fm-3m (COD 9009736).", "Occupations of the d shells' natural orbitals, out of 1 for each spin, with U = 3 eV on Cu: Cu, majority 1.00 × 3, 0.99 × 2 and minority 1.00 × 3, 0.98, 0.44.", "The electrons with a U may settle in several states, and this is the lowest that a search found in this cell."]}, "run_times": {"relaxation_and_ground_state": ["The learned potential PET-MAD, first guess at the structure, which DFT may not use (7 atoms): 18 s on 4 vCPUs (AMD EPYC).", "r²SCAN+U+rVV10 single point, 15 runs: from 6 s (7 atoms, 32 k-points, light settings) to 40 s (7 atoms, 192 k-points, spin-polarised) on 4 vCPUs (Intel Xeon), summing to 5.3 min.", "r²SCAN+U+rVV10 single point (14 atoms, 96 k-points, spin-polarised): 24 s on 16 vCPUs (Intel Xeon).", "r²SCAN+U+rVV10 search for the lowest filling of the orbitals, 2 runs (spin-polarised, light settings): 18 s (7 atoms, 16 k-points) and 34 s (14 atoms, 2×2×2 k-mesh) on 4 vCPUs (Intel Xeon).", "r²SCAN+U+rVV10 relaxation (7 atoms, 54 k-points, spin-polarised, 5 steps): 12 s on 16 vCPUs (Intel Xeon).", "r²SCAN+U+rVV10 single point with band energies, 3 runs (14 atoms, 96 k-points, spin-polarised): from 28 s (bands at 30 k-points) to 42 s (bands at 56 k-points) on 16 vCPUs (Intel Xeon), summing to 1.7 min.", "Together these used 63 vCPU-minutes."]}}